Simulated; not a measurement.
{"formula": "Sr3Ir4Zn4", "space_group": "I-43m", "property": "optical response and colour of a metal", "method": {"name": "r²SCAN", "program": "dft", "known_error": "In our tests on 21 metals, its reflectance near 633 nm missed the measured one by 4 percentage points in the median, but by 19 to 28 in copper, TiN and AuAl₂, and in an earlier test by 38 in VN."}, "notes": ["The spectrum is that of independent particles, without local fields or spin–orbit coupling. The free electrons' damping isn't calculated, but taken as 0.1 eV. The transitions between bands are smeared by 0.1 eV, and their lifetimes, which would smooth peaks and dips, are left out.", "A reflectance is a flat surface's at normal incidence, and the colour is that of its mirror reflection in daylight. They and ε are means over polarisations. The film is free-standing and has that mean ε, and the sunlight is AM1.5G. The sphere is far smaller than the wavelength, and a value for a range is a mean over photon energy. The dip is the lowest clear local minimum from 390 to 750 nm, and its place is only rough."], "caution": "Some of these results are doubtful; see the notes after them.", "values": {"unscreened_plasma_energy_of_free_electrons_eV": null, "lowest_plasmon_eV": null, "interband_onset_eV": null, "reflectance_percent": {"450 nm": 52, "550 nm": 65, "633 nm": 66, "650 nm": 66}, "permittivity_at_633_nm": {"ε1": -11, "ε2": 21}, "dip_in_reflectance": {"wavelength_nm": 400, "reflectance_percent": 37}, "interband_ε2": {"0.5 eV": 28, "0.75 eV": 32, "1 eV": 50, "1.25 eV": 54, "1.5 eV": 41, "2 eV": 19, "3 eV": 6.3, "5 eV": 4.6}, "plasmonic_quality_−ε1/ε2_at_633_nm": 0.53, "colour_CIELAB": {"L*": 84, "a*": -1, "b*": 12, "C*": 12}, "sunlight_absorbed_by_an_opaque_piece_percent": 38, "daylight_through_a_10_nm_film_percent": 30, "absorption_of_a_small_sphere_in_water_um2_per_um3": {"400 to 700 nm": 25, "700 to 1350 nm": 3.3}, "mean_interband_ε2_from_800_to_2500_nm": 43}, "structure": {"cell": {"a": 7.763}, "sites": [["Sr", "6b", 0, 0.5, 0.5], ["Ir", "8c", 0.1212, 0.1212, 0.1212], ["Zn", "8c", 0.3034, 0.3034, 0.3034]], "relaxed_in": "r²SCAN", "starting_structure": "a calculated one from the Alexandria database"}, "ground_state": {"method": "r²SCAN", "program": "dft", "energy_above_hull_meV_per_atom": 3, "magnetic_order": "none"}, "notes_on_the_results": {"notes": ["In this method it is a semimetal, whose few free carriers depend on how the Fermi level is smeared. Their plasma energy comes out about 0.9 eV, which is too rough to count as a value, and the plasmon gets none either.", "Up to 8 eV, the mean ε₂ of the transitions between bands has local peaks of 58 at 1.2 eV, 7.7 at 4.4 eV and 6.2 at 6.1 eV. It is already over 1 at 0.3 eV, the lowest energy that is looked at, so no onset is given.", "Between 0.5 and 5 eV, a small sphere of it in water absorbs with its most prominent peak at 3.60 eV, where its cross-section for each volume is 59 μm² per μm³ and ε is −1.3 + 5.6i. By 5 eV that cross-section has risen further, to 73. The sphere's plasmon needs ε₁ near −3.5 and a small ε₂."]}, "run_times": {"this_property": ["r²SCAN single point with independent-particle optics (11 atoms, 7×7×7 k-mesh, 176 bands, k·p interpolation between the k-points): 1.7 min on 4 vCPUs (AMD EPYC)."]}}